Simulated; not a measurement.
{"formula": "Pd2Pt5Si3", "space_group": "Cmc2_1", "property": "relaxed structure and formation energy", "method": {"name": "r²SCAN", "program": "our DFT code", "known_error": "On alloys and other crystals with few anions or none in our tests, it missed measured formation enthalpies by 0.05 eV per atom and volumes by 1.5% on average. Its competing phases and elements may have used any of our builds. Put on one zero, their energies agreed within 0.13 meV per atom in nine of ten, but about one magnetic run in fifty ended in another state."}, "notes": ["A learned potential took the relaxation's first steps, and DFT finished it. No distortion of lower symmetry was looked for, except any that an order of spins or orbitals brings, so the crystal may be unstable against one.", "The values with spin–orbit coupling rest on a further run, with no atom moved. All the others leave it out. In our tests on six compounds, our DFT code and VASP differed by 0.01 eV per atom on average in the coupling's effect on the formation energy.", "The hull is built from a list of measured and predicted phases of these elements, in the same method. Most of those were relaxed by a learned potential and then loosely by DFT, which in a few left the potential's cell as it was.", "In our tests the cohesive energies of 22 transition metals missed by 0.4 eV per atom on average, and a compound carries its elements' errors in proportion.", "The states at the Fermi level are averaged over about 0.1 eV.", "A label such as Pd1 counts that element's sites, in the structure's order.", "The formation energy is relative to fcc Pd (ferromagnetic in r²SCAN, unlike the real metal; the moments lower that metal by about 10 meV per Pd atom), fcc Pt and diamond Si.", "Our list of phases has no other structure of this formula, so none was compared."], "values": {"formation_energy_eV_per_atom": -0.649, "energy_above_hull_meV_per_atom": 58, "cohesive_energy_eV_per_atom": 5.71, "band_gap_eV": 0.0, "states_at_fermi_level_per_eV_per_atom": 0.38, "unenhanced_sommerfeld_coefficient_mJ_per_K2_per_mol_of_atoms": 0.9, "density_g_per_cm3": 14.3, "volume_Å3_per_atom": 14.77, "magnetic_order": "none", "formation_energy_with_spin_orbit_eV_per_atom": -0.619, "band_gap_with_spin_orbit_eV": 0.0, "states_at_fermi_level_with_spin_orbit_per_eV_per_atom": 0.38, "dimensions_of_bonding": 3, "is_polar": true, "nearest_neighbours_Å": {"Pt–Si": 2.33, "Pd–Si": 2.43}, "neighbours": {"Pd1": "5 Si (1 at 2.43, 2 at 2.77 and 2 at 2.84 Å) and 8 Pt at 2.90 to 3.05 Å", "Pd2": "5 Si (2 at 2.55, 1 at 3.22 and 2 at 3.26 Å) and 10 Pt at 2.77 to 3.31 Å", "Pt1": "3 Si (2 at 2.44 and 1 at 2.48 Å), 5 Pt (1 at 2.79, 2 at 2.89 and 2 at 2.94 Å) and 4 Pd (1 at 3.03 and 3 at 3.05 Å)", "Pt2": "4 Si (1 at 2.39, 2 at 2.49 and 1 at 2.57 Å), 5 Pt (2 at 2.79, 2 at 2.82 and 1 at 2.86 Å) and 3 Pd (2 at 2.83 and 1 at 3.31 Å)", "Pt3": "3 Si (2 at 2.37 and 1 at 2.40 Å), 3 Pd (2 at 2.77 and 1 at 3.09 Å) and 4 Pt (3 at 2.79 and 1 at 2.86 Å)", "Pt4": "4 Si (1 at 2.38, 1 at 2.49 and 2 at 2.67 Å), 5 Pt (2 at 2.82, 2 at 2.94 and 1 at 2.96 Å) and 3 Pd (1 at 2.91 and 2 at 2.95 Å)", "Pt5": "4 Si (1 at 2.33, 1 at 2.42 and 2 at 2.50 Å), 5 Pd (1 at 2.85 and 4 at 2.90 Å) and 3 Pt (2 at 2.89 and 1 at 2.96 Å) [distorted cuboctahedron]", "Si1": "6 Pt at 2.39 to 2.67 Å and 3 Pd (1 at 2.43 and 2 at 2.55 Å)", "Si2": "7 Pt at 2.37 to 2.57 Å and 3 Pd (1 at 3.22 and 2 at 3.26 Å)", "Si3": "5 Pt at 2.33 to 2.44 Å and 4 Pd (2 at 2.77 and 2 at 2.84 Å)"}, "shortest_distances_of_other_pairs_Å": {"Pd–Pd": 3.45, "Si–Si": 3.78}, "lowest_mixture_of_other_formulas": [{"formula": "Pt2Si", "space_group": "I4/mmm", "share_of_atoms": 0.5, "formation_energy_eV_per_atom": -0.769, "structure_is_from": "the Materials Project"}, {"formula": "Pd3Si", "space_group": "Pnma", "share_of_atoms": 0.267, "formation_energy_eV_per_atom": -0.608, "structure_is_from": "the Materials Project"}, {"formula": "Pt5Si2", "space_group": "I4/m", "share_of_atoms": 0.233, "formation_energy_eV_per_atom": -0.69, "structure_is_from": "our own calculations"}], "energy_above_that_mixture_meV_per_atom": 58}, "structure": {"cell": {"a": 3.894, "b": 23.633, "c": 6.422}, "sites": [["Pd", "4a", 0, 0.0267, 0], ["Pd", "4a", 0, 0.3295, 0.1481], ["Pt", "4a", 0, 0.0985, 0.3954], ["Pt", "4a", 0, 0.2003, 0.9488], ["Pt", "4a", 0, 0.2164, 0.3908], ["Pt", "4a", 0, 0.3808, 0.5609], ["Pt", "4a", 0, 0.4497, 0.1765], ["Si", "4a", 0, 0.1102, 0.7791], ["Si", "4a", 0, 0.2807, 0.6802], ["Si", "4a", 0, 0.4578, 0.8008]], "relaxed_in": "r²SCAN", "before_relaxation": {"source": "a calculated one from the Alexandria database", "space_group": "Cmc2_1", "cell": {"a": 3.937, "b": 23.741, "c": 6.459}, "sites": [["Pd", "4a", 0, 0.0259, 0], ["Pd", "4a", 0, 0.3284, 0.1503], ["Pt", "4a", 0, 0.0988, 0.3946], ["Pt", "4a", 0, 0.1999, 0.9533], ["Pt", "4a", 0, 0.2171, 0.3944], ["Pt", "4a", 0, 0.381, 0.5634], ["Pt", "4a", 0, 0.4492, 0.1778], ["Si", "4a", 0, 0.1105, 0.7788], ["Si", "4a", 0, 0.2815, 0.6858], ["Si", "4a", 0, 0.4581, 0.8025]]}}, "notes_on_the_results": {"notes": ["No lower state came from starting with parallel spins."]}, "run_times": {"relaxation_and_ground_state": ["The learned potential PET-MAD, first guess at the structure, which DFT may not use (20 atoms): 17 s on 4 vCPUs (AMD EPYC).", "Our DFT code, r²SCAN single point, 2 runs (20 atoms): 43 s (36 k-points, spin-polarised) and 43 s (120 k-points, light settings) on 4 vCPUs (Intel Xeon).", "Our DFT code, r²SCAN single point, 3 runs (20 atoms): from 16 s (120 k-points, spin-polarised, light settings) to 41 s (360 k-points) on 16 vCPUs (Intel Xeon), summing to 86 s.", "Our DFT code, r²SCAN relaxation (20 atoms, 120 k-points, 7 steps): 44 s on 16 vCPUs (Intel Xeon).", "Our DFT code, r²SCAN single point with band energies (20 atoms, 144 k-points, bands at 174 k-points): 57 s on 16 vCPUs (Intel Xeon).", "Our DFT code, r²SCAN single point with density of states (20 atoms, 100 k-points, 800-point k-mesh for the density of states): 34 s on 16 vCPUs (Intel Xeon).", "Our DFT code, r²SCAN+SOC single point with density of states (20 atoms, 100 k-points, 800-point k-mesh for the density of states): 3.4 min on 16 vCPUs (Intel Xeon).", "Together these used 2.0 vCPU-hours."]}}